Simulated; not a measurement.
{"formula": "Li(NH3)BH4", "space_group": "Pnma", "property": "self-trapping of a carrier as a small polaron", "of": {"carrier": "electron"}, "method": {"name": "r²SCAN+rVV10 supercell at one k-point, searched from several distortions in PBEsol, with the carrier's self-interaction avoided by taking its energy from an orbital of the distorted, neutral cell and its forces from a run with a twentieth of it", "program": "VASP 6.6.1, with our DFT code for the permittivities", "known_error": "In 34 cases in oxides and halides, of which only three were free holes, it agreed with measurement on whether a carrier traps itself."}, "notes": ["A starting distortion around a single atom was calculated for B and H, and for no other element.", "Only a few of the crystal's bonds and sites were distorted, so a trap elsewhere isn't ruled out.", "The remaining notes are on the crystal's structure and ground state.", "The gap in r²SCAN+rVV10 is typically 20 to 30% too narrow, by our tests."], "structure": {"cell": {"a": 5.673, "b": 4.392, "c": 14.001}, "sites": [["Li", "4c", 0.1235, 0.25, 0.0737], ["B", "4c", 0.0785, 0.25, 0.8998], ["N", "4c", 0.4235, 0.25, 0.15], ["H", "4c", 0.2629, 0.25, 0.9454], ["H", "4c", 0.3876, 0.25, 0.2212], ["H", "4c", 0.408, 0.25, 0.5459], ["H", "8d", 0.0291, 0.0666, 0.3616], ["H", "8d", 0.0714, 0.0261, 0.8487]], "relaxed_in": "r²SCAN+rVV10", "starting_structure": "a calculated one from the Materials Project"}, "values": {"trapping_energy_eV": 0.0}, "ground_state": {"method": "r²SCAN+rVV10", "program": "our DFT code", "energy_above_hull_meV_per_atom": 0, "magnetic_order": "none"}, "notes_on_the_results": {"notes": ["The supercell has 160 atoms, and its images lie 10.5 Å apart. In that cell, at one mean-value k-point, away from Γ, VASP relaxed two starting distortions with PBEsol, in which none bound the electron, and then the likeliest of them with r²SCAN+rVV10. In r²SCAN+rVV10, at that k-point, the undistorted cell's lowest empty orbital is 40% on H, 29% on B and 28% on N, counting only what lies within spheres about the atoms, which would miss much of it if it is s-like.", "No self-trapped electron was found. From the likeliest starting structure it spread too far to count as localised in both functionals, even when the forces that it exerts on the atoms were artificially increased. So the trapping energy is given as 0. A large polaron, wider than the cell, isn't ruled out."]}, "run_times": {"this_property": ["Our DFT code, r²SCAN single point (40 atoms, 24 k-points): 7 s on 4 vCPUs (Intel Xeon 6975P-C).", "Our DFT code, r²SCAN single point (40 atoms, 112 k-points): 5 s on 16 vCPUs (AMD EPYC).", "Our DFT code, r²SCAN single point with band energies, 2 runs (40 atoms, 24 k-points): 13 s (bands at 6 k-points) and 17 s (bands at 78 k-points) on 4 vCPUs (Intel Xeon).", "Our DFT code, r²SCAN DFPT Γ-point phonons, permittivity and Born charges with their ground state (40 atoms, 24 k-points, further k-points of its own for the field's response): 2.1 min on 4 vCPUs (Intel Xeon Platinum 8488C)."]}}